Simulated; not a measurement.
{"formula": "AlRuO4", "space_group": "P2_1/c", "property": "lattice thermal conductivity", "of": {"temperature_K": 600}, "method": {"name": "the phonons' Boltzmann equation with three-phonon, four-phonon and isotope scattering but none by spins, and wave-like tunnelling between branches, on forces from r²SCAN", "program": "The DFT code, phono3py 4.13 and FourPhonon 1.3, with our own scripts for the force constants", "known_error": "In our test of r²SCAN near 300 K on 44 crystals that are bonded in three dimensions, it lay typically 13% above single crystals' measured values and 50% above polycrystals', and one in ten was off by a factor of 2. None of those was a metal or a magnet, or held hydrogen."}, "notes": ["The crystal is taken as perfectly ordered, and any mixing of its elements on one kind of site, as in a solid solution, would usually lower the conductivity, and greatly if their masses differ widely.", "The conductivity is a mean over directions, for the perfect lattice as it is at 0 K, whether or not that survives to this temperature.", "The force constants were fitted to the forces in 58 randomly displaced supercells, with Born charges found by perturbation theory with PBEsol+U, on the crystal as relaxed in that, with a U of 3.5 eV on Ru.", "The forces are those of the antiferromagnetic state that was calculated, at 0 K. Heat that the spins carry is left out, and so is their scattering of phonons. That scattering would lower the lattice's part, above all where the spins are disordered. In our test at 300 K, MnF₂, MnO and MnTe, and NiO and Fe₂O₃ with a U, came out at 0.7 to 1.4 times their measured conductivities, but Cr₂O₃ at 3.4 times.", "The strongest bonds set the cubic forces' share, which says little of a loosely held atom.", "The carriers' medians are weighted by the heat that each mode carries, and that of the free path needn't be the product of the other two. These medians follow whichever modes still carry the heat, so more scattering can raise them.", "Branches are counted from the lowest at each wavevector.", "The phonons' mesh has 729 wavevectors, and a listed mode's share of the heat is that of all its equivalent wavevectors together. The modes nearest Γ also stand for the longer waves that the mesh misses, so their shares, and those of the lowest frequencies, depend on the mesh.", "Tunnelling between branches is in the conductivity, and is left out of the shares of the heat and of the medians.", "The grains' walls are taken to scatter every phonon. The values by axis within one grain have the bulk crystal's tunnelling.", "An element's sites are numbered in the order in which the structure lists them.", "The heat capacity and the diffusivity too are the vibrations' alone.", "Wavevectors q are in the reciprocal axes of the conventional cell.", "The remaining notes are on the crystal's structure and ground state.", "r²SCAN can choose the wrong magnetic order, or give one to a crystal that really has none."], "caution": "The crystal's structure or ground state is in some doubt; see the notes after the results.", "structure": {"cell": {"a": 5.343, "b": 4.494, "c": 5.358, "beta": 114.04}, "sites": [["Al", "2a", 0, 0, 0], ["Ru", "2d", 0.5, 0, 0.5], ["O", "4e", 0.1496, 0.1974, 0.3457], ["O", "4e", 0.3424, 0.692, 0.6477]], "relaxed_in": "r²SCAN", "starting_structure": "a calculated one from the Alexandria database"}, "values": {"conductivity_W_per_m_K": 11, "conductivity_by_axis_W_per_m_K": {"a": 10, "b": 10, "c": 12}, "principal_conductivities_W_per_m_K": [10, 10, 14], "isotopically_pure_conductivity_W_per_m_K": 11, "conductivity_in_100_nm_grains_W_per_m_K": 8.1, "conductivity_by_axis_within_one_100_nm_grain_W_per_m_K": {"a": 7.4, "b": 7.4, "c": 9.0}, "frequency_below_which_heat_is_carried_in_100_nm_grains_cm-1": {"50%": 135, "90%": 348}, "percent_of_heat_by_the_lowest_three_branches_in_100_nm_grains": 69, "lattice_thermal_diffusivity_mm2_per_s": 3.0, "isochoric_heat_capacity_MJ_per_m3_K": 3.82, "heat_carriers": {"median_free_path_nm": 25, "median_speed_km_per_s": 4.4, "median_lifetime_ps": 5.2, "percent_of_heat_capacity_that_carries_half_the_heat": 1.1}, "frequency_below_which_heat_is_carried_cm-1": {"50%": 113, "90%": 294}, "percent_of_heat_by_frequency_cm-1": {"0 to 50": 14, "50 to 100": 30, "100 to 150": 24, "150 to 200": 12, "200 to 250": 6, "250 to 300": 5, "300 to 350": 2, "350 to 400": 2, "over 400": 5}, "percent_of_heat_by_branch": {"1": 38, "2": 18, "3": 21, "4": 3, "5": 3, "6": 2, "7 to 36": 15}, "modes_that_carry_the_most_heat": [{"branch": 3, "at": "q = (1/9, 0, 0)", "equivalent_wavevectors": 2, "frequency_cm-1": 69, "speed_km_per_s": 9.1, "lifetime_ps": 25, "percent_of_heat": 3.2}, {"branch": 3, "at": "q = (0, 0, 1/9)", "equivalent_wavevectors": 2, "frequency_cm-1": 69, "speed_km_per_s": 9.0, "lifetime_ps": 19, "percent_of_heat": 2.3}, {"branch": 1, "at": "q = (1/9, 1/9, −1/9)", "equivalent_wavevectors": 4, "frequency_cm-1": 35, "speed_km_per_s": 3.1, "lifetime_ps": 81, "percent_of_heat": 2.3}, {"branch": 1, "at": "q = (0, 0, 1/9)", "equivalent_wavevectors": 2, "frequency_cm-1": 36, "speed_km_per_s": 4.8, "lifetime_ps": 60, "percent_of_heat": 2.1}, {"branch": 1, "at": "q = (0, 1/9, 0)", "equivalent_wavevectors": 2, "frequency_cm-1": 41, "speed_km_per_s": 4.9, "lifetime_ps": 44, "percent_of_heat": 2.0}, {"branch": 1, "at": "q = (1/9, 1/9, 0)", "equivalent_wavevectors": 4, "frequency_cm-1": 48, "speed_km_per_s": 4.9, "lifetime_ps": 26, "percent_of_heat": 1.8}, {"branch": 1, "at": "q = (1/9, 0, −1/9)", "equivalent_wavevectors": 2, "frequency_cm-1": 41, "speed_km_per_s": 5.0, "lifetime_ps": 40, "percent_of_heat": 1.6}, {"branch": 1, "at": "q = (1/9, 0, 0)", "equivalent_wavevectors": 2, "frequency_cm-1": 35, "speed_km_per_s": 4.5, "lifetime_ps": 45, "percent_of_heat": 1.4}], "heat_capacity_weighted_anharmonic_linewidth_percent_of_frequency": 2.3, "cubic_forces_at_classical_thermal_displacements_percent_of_harmonic": 18, "four_phonon_percent_of_heat_carrying_phonons_scattering": 6, "tunnelling_percent_of_conductivity": 5}, "ground_state": {"method": "r²SCAN", "program": "dft", "energy_above_hull_meV_per_atom": 7, "magnetic_order": "antiferromagnetic"}, "notes_on_the_results": {"notes": ["The direction of the lowest principal value lies along b.", "The conductivity would be 6% higher without four-phonon scattering, and unchanged in the relaxation-time approximation.", "Our own correction for the longest sound waves, which phono3py's mesh samples poorly, gives 11% of the conductivity.", "Tunnelling isn't calculated again for the mean values without four-phonon scattering, with one isotope of each element and in grains, but is held at 0.59 W/(m K).", "By the fitted force constants, the lowest optical mode at Γ is 158 cm⁻¹, with 100% of its kinetic energy on O (57% on O2 and 43% on O1); and the lowest mode of the waves that double the cell, at q = (1/2, 0, 0), is 116 cm⁻¹, moving the atoms mostly along c, with 82% of its kinetic energy on Ru and 18% on O (15% on O2).", "A separate calculation of its harmonic spectrum, by frozen waves, found no imaginary mode at its own wavevectors.", "The remaining notes are on the crystal's structure and ground state.", "The crystal lies 7 meV per atom above another structure of this formula, one from our own calculations in space group I4_1md.", "Without a U, the gap in r²SCAN of a compound with moments on an open d shell can be several times too narrow.", "The ground state leaves out spin–orbit coupling, which is strong on Ru, and can change or remove the moments, and with them the order and any gap."]}, "run_times": {"this_property": ["Drawing of randomly displaced supercells: 2 s on 4 vCPUs (AMD EPYC).", "r²SCAN single point, 62 runs (spin-polarised): from 23 s (72 atoms, 12 k-points) to 2.0 min (120 atoms, 12 k-points) on 16 vCPUs (AMD EPYC), summing to 49 min.", "PBEsol+U single point (24 atoms, 50 k-points, spin-polarised): 12 s on 4 vCPUs (AMD EPYC).", "PBEsol+U single point, 2 runs (24 atoms, spin-polarised): 14 s (192 k-points) and 14 s (180 k-points) on 16 vCPUs (AMD EPYC).", "PBEsol+U relaxation (24 atoms, 105 k-points, spin-polarised, 5 steps): 13 s on 16 vCPUs (AMD EPYC).", "PBEsol+U single point with band energies, 2 runs (24 atoms, 180 k-points, spin-polarised): 17 s (bands at 44 k-points) and 21 s (bands at 181 k-points) on 16 vCPUs (AMD EPYC).", "PBEsol+U DFPT permittivity and Born charges with their ground state (24 atoms, 180 k-points, 720-point k-mesh for the field's response in a reduced basis, spin-polarised): 8.2 min on 32 vCPUs (AMD EPYC).", "phono3py and FourPhonon, phonon Boltzmann transport with three-phonon scattering and randomly sampled four-phonon processes, after a fit of force constants to given forces (12 atoms, 729 three-phonon q-points): 8.6 min on 16 vCPUs (AMD EPYC).", "Together these used 20 vCPU-hours."]}}